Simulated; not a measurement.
{"material": "Mo(110) on C(0001) (graphite structure)", "family": "metal films on ceramics with which they would react", "design": {"metal": "Mo(110)", "substrate": "graphite(0001)"}, "interface": "Mo(110) on C(0001) (graphite structure)", "metal_structure": "bcc", "model": "A clean film on a clean face, at 0 K. It is strained to a common cell with at least six of its atoms to a layer, and never to a smaller one or a multiple of that, even where the two lattices match, so it usually meets the face at many different sites. The work of adhesion is the work to part them, or twice the metal's surface energy if that is less. The contact angle follows from it by the Young–Dupré equation.", "method": "r²SCAN+rVV10 with PAW at 450 eV, in the DFT code. The learned potential PET-MAD searched for the face's reconstruction and the film's placing, and DFT relaxed the lowest that it found, with the ceramic's lower half held and the film's outer layers rigid. There is no dipole correction. The ceramic's surface energy is for a slab 50 Å thick, with four times the layers of the one under the film and all its atoms free, by r²SCAN+rVV10, with its own PAW datasets and a smooth cutoff centred on 450 eV, with a dipole correction and 0.05 eV of smearing. A slab half as thick gives the same within 1%. Each material's crystal, the ceramic's surface energy, the metal's and an insulator's band edges were calculated once beforehand, and aren't among this design's timed runs. The crystals and edges are from the DFT code, and a surface energy whose method isn't given above is from the DFT code.", "check_against_measurements": {"summary": "This method failed its check. On 45 pairs that would react, changes in the work of adhesion were 1.3 J/m² from those of liquid drops, mostly read at second hand, where 0.45 was allowed and predicting none gives 0.94. Under half of the large changes had the right sign. The drops' works were divided by 0.78, for temperature. A real drop lies on the products of its reaction, while this film lies on the unreacted crystal. The angle was not scored, and the height and any barrier are unchecked.", "properties": {}}, "caution": "Some of these results are doubtful; see the notes after them.", "work_of_adhesion_J_per_m2": 1.02, "work_to_part_J_per_m2": 1.02, "work_to_part_before_sides_relax_J_per_m2": 1.2, "work_to_part_by_PET_MAD_J_per_m2": 0.3, "given_back_as_sides_relax_J_per_m2": {"film": 0.05, "ceramic": 0.13}, "contact_angle_degrees": 134, "metal_surface_energy_J_per_m2": 3.37, "ceramic_surface_energy_mean_of_both_faces_J_per_m2": 0.22, "first_layer_above_highest_ceramic_atom_angstrom": 2.12, "first_layer_to_nearest_ceramic_atom": {"Mo–C": {"least_angstrom": 2.24, "mean_angstrom": 2.38, "film_atoms": 7, "film_atoms_near_the_least": 6, "near_means_within_angstrom": 0.35}}, "in_the_top_angstrom_of_a_cell_of_the_bare_face": "2 C", "area_angstrom2": 47.0, "film_principal_strains": [0.0042, -0.0435], "angle_as_laid_between_film_shortest_in_plane_bond_and_face_shortest_repeat_degrees": 6.6, "k_mesh": [6, 3, 1], "structure_relaxed_by_PET_MAD": {"cell_angstrom": [[0.0, 4.252, 0.0], [-11.048, 2.126, 0.0], [0.0, 0.0, 30.914]], "elements": ["C", "C", "C", "C", "C", "C", "C", "C", "C", "C", "C", "C", "C", "C", "C", "C", "C", "C", "C", "C", "C", "C", "C", "C", "C", "C", "C", "C", "C", "C", "C", "C", "C", "C", "C", "C", "C", "C", "C", "C", "C", "C", "C", "C", "C", "C", "C", "C", "C", "C", "C", "C", "C", "C", "C", "C", "C", "C", "C", "C", "C", "C", "C", "C", "C", "C", "C", "C", "C", "C", "C", "C", "Mo", "Mo", "Mo", "Mo", "Mo", "Mo", "Mo", "Mo", "Mo", "Mo", "Mo", "Mo", "Mo", "Mo", "Mo", "Mo", "Mo", "Mo", "Mo", "Mo", "Mo", "Mo", "Mo", "Mo", "Mo", "Mo", "Mo", "Mo"], "positions_angstrom": [[-8.63, 2.109, 5.5], [-9.857, 4.235, 5.5], [-6.174, 2.109, 5.5], [-7.402, 4.235, 5.5], [-3.719, 2.109, 5.5], [-4.947, 4.235, 5.5], [-0.037, 4.235, 5.5], [-1.264, 2.109, 5.5], [-2.492, 4.235, 5.5], [-7.402, 2.818, 5.5], [-8.63, 4.944, 5.5], [-4.947, 2.818, 5.5], [-6.174, 4.944, 5.5], [-2.492, 2.818, 5.5], [-3.719, 4.944, 5.5], [-9.857, 2.818, 5.5], [-0.037, 2.818, 5.5], [-1.264, 0.692, 5.5], [-8.593, 2.126, 9.065], [-9.82, 4.252, 9.065], [-6.138, 2.126, 9.065], [-7.365, 4.252, 9.065], [-3.683, 2.126, 9.065], [-4.91, 4.252, 9.065], [0.0, 0.0, 9.065], [-1.228, 2.126, 9.065], [-2.455, 4.252, 9.065], [-8.593, 3.544, 9.065], [-9.82, 5.67, 9.065], [-6.138, 3.544, 9.065], [-7.365, 1.418, 9.065], [-3.683, 3.544, 9.065], [-4.91, 1.418, 9.065], [0.0, 1.418, 9.065], [-1.228, 3.544, 9.065], [-2.455, 1.418, 9.065], [-8.59, 1.998, 12.891], [-9.818, 4.124, 12.892], [-6.135, 1.998, 12.911], [-7.362, 4.124, 12.899], [-3.68, 1.998, 12.924], [-4.908, 4.124, 12.92], [0.003, -0.128, 12.902], [-1.224, 1.998, 12.913], [-2.452, 4.124, 12.922], [-7.363, 2.707, 12.9], [-8.59, 4.833, 12.892], [-4.908, 2.707, 12.921], [-6.135, 4.833, 12.911], [-2.452, 2.707, 12.922], [-3.68, 0.58, 12.925], [-9.818, 2.707, 12.892], [0.003, 2.707, 12.901], [-1.225, 0.581, 12.913], [-8.594, 1.855, 16.292], [-9.818, 3.981, 16.302], [-6.134, 1.864, 16.385], [-7.366, 3.982, 16.327], [-3.682, 1.875, 16.333], [-4.907, 3.998, 16.388], [-11.047, 1.857, 16.349], [-1.231, 1.865, 16.393], [-2.456, 3.999, 16.358], [-8.594, 3.274, 16.296], [-9.817, 5.401, 16.316], [-6.146, 3.286, 16.376], [-7.374, 1.152, 16.363], [-3.681, 3.292, 16.326], [-4.911, 1.166, 16.344], [-11.038, 3.279, 16.381], [-1.222, 3.287, 16.363], [-2.453, 1.165, 16.33], [-11.628, 9.975, 18.7], [-13.199, 7.802, 18.711], [-14.781, 9.91, 18.714], [-16.355, 7.808, 18.712], [-17.928, 9.986, 18.699], [-19.506, 7.9, 18.696], [-10.054, 7.896, 18.701], [-10.044, 5.73, 20.904], [-11.622, 7.845, 20.898], [-13.202, 9.958, 20.908], [-14.781, 7.827, 20.914], [-16.361, 9.959, 20.906], [-17.941, 7.847, 20.899], [-19.518, 9.982, 20.905], [-11.625, 9.968, 23.191], [-13.203, 7.842, 23.191], [-14.781, 9.968, 23.191], [-16.36, 7.842, 23.191], [-17.938, 9.968, 23.191], [-19.516, 7.842, 23.191], [-10.046, 7.842, 23.191], [-10.046, 5.716, 25.414], [-11.625, 7.842, 25.414], [-13.203, 9.968, 25.414], [-14.781, 7.842, 25.414], [-16.36, 9.968, 25.414], [-17.938, 7.842, 25.414], [-19.516, 9.968, 25.414]]}, "structure_relaxed_by_DFT": {"cell_angstrom": [[0.0, 4.252, 0.0], [-11.048, 2.126, 0.0], [0.0, 0.0, 30.914]], "elements": ["C", "C", "C", "C", "C", "C", "C", "C", "C", "C", "C", "C", "C", "C", "C", "C", "C", "C", "C", "C", "C", "C", "C", "C", "C", "C", "C", "C", "C", "C", "C", "C", "C", "C", "C", "C", "C", "C", "C", "C", "C", "C", "C", "C", "C", "C", "C", "C", "C", "C", "C", "C", "C", "C", "C", "C", "C", "C", "C", "C", "C", "C", "C", "C", "C", "C", "C", "C", "C", "C", "C", "C", "Mo", "Mo", "Mo", "Mo", "Mo", "Mo", "Mo", "Mo", "Mo", "Mo", "Mo", "Mo", "Mo", "Mo", "Mo", "Mo", "Mo", "Mo", "Mo", "Mo", "Mo", "Mo", "Mo", "Mo", "Mo", "Mo", "Mo", "Mo"], "positions_angstrom": [[-8.63, 2.109, 5.5], [-9.857, 4.235, 5.5], [-6.174, 2.109, 5.5], [-7.402, 4.235, 5.5], [-3.719, 2.109, 5.5], [-4.947, 4.235, 5.5], [-0.037, 4.235, 5.5], [-1.264, 2.109, 5.5], [-2.492, 4.235, 5.5], [-7.402, 2.818, 5.5], [-8.63, 4.944, 5.5], [-4.947, 2.818, 5.5], [-6.174, 4.944, 5.5], [-2.492, 2.818, 5.5], [-3.719, 4.944, 5.5], [-9.857, 2.818, 5.5], [-0.037, 2.818, 5.5], [-1.264, 0.692, 5.5], [-8.593, 2.126, 9.065], [-9.82, 4.252, 9.065], [-6.138, 2.126, 9.065], [-7.365, 4.252, 9.065], [-3.683, 2.126, 9.065], [-4.91, 4.252, 9.065], [0.0, 0.0, 9.065], [-1.228, 2.126, 9.065], [-2.455, 4.252, 9.065], [-8.593, 3.544, 9.065], [-9.82, 5.67, 9.065], [-6.138, 3.544, 9.065], [-7.365, 1.418, 9.065], [-3.683, 3.544, 9.065], [-4.91, 1.418, 9.065], [0.0, 1.418, 9.065], [-1.228, 3.544, 9.065], [-2.455, 1.418, 9.065], [-8.586, 2.011, 12.372], [-9.814, 4.137, 12.374], [-6.132, 2.011, 12.454], [-7.359, 4.137, 12.405], [-3.676, 2.011, 12.513], [-4.904, 4.137, 12.496], [0.007, -0.115, 12.412], [-1.22, 2.011, 12.461], [-2.448, 4.137, 12.5], [-7.359, 2.72, 12.405], [-8.586, 4.846, 12.373], [-4.904, 2.719, 12.496], [-6.132, 4.846, 12.454], [-2.448, 2.719, 12.5], [-3.676, 0.593, 12.514], [-9.814, 2.72, 12.376], [0.007, 2.72, 12.411], [-1.22, 0.593, 12.461], [-8.603, 2.057, 15.518], [-9.816, 4.183, 15.531], [-6.171, 2.071, 15.862], [-7.39, 4.187, 15.658], [-3.688, 2.082, 16.004], [-4.934, 4.205, 15.971], [-11.029, 2.062, 15.694], [-1.202, 2.073, 15.889], [-2.442, 4.207, 15.981], [-8.6, 3.464, 15.492], [-9.818, 5.591, 15.515], [-6.173, 3.488, 15.826], [-7.394, 1.347, 15.673], [-3.688, 3.498, 15.943], [-4.934, 1.369, 15.912], [-11.024, 3.476, 15.705], [-1.202, 3.49, 15.844], [-2.442, 1.37, 15.92], [-11.67, 9.824, 18.105], [-13.226, 7.686, 18.161], [-14.762, 9.809, 18.187], [-16.304, 7.689, 18.153], [-17.86, 9.83, 18.095], [-19.468, 7.736, 18.078], [-10.078, 7.729, 18.077], [-10.019, 5.615, 20.313], [-11.587, 7.73, 20.336], [-13.173, 9.852, 20.375], [-14.768, 7.725, 20.393], [-16.361, 9.853, 20.369], [-17.946, 7.732, 20.33], [-19.51, 9.868, 20.312], [-11.61, 9.858, 22.622], [-13.188, 7.731, 22.622], [-14.766, 9.858, 22.622], [-16.344, 7.731, 22.622], [-17.923, 9.858, 22.622], [-19.501, 7.731, 22.622], [-10.031, 7.731, 22.622], [-10.031, 5.605, 24.845], [-11.61, 7.731, 24.845], [-13.188, 9.857, 24.845], [-14.766, 7.731, 24.845], [-16.344, 9.857, 24.845], [-17.923, 7.731, 24.845], [-19.501, 9.857, 24.845]]}, "notes_on_the_results": {"warnings": ["The ceramic's top, from which the height is taken, is at its highest C, and 0.21 Å above the bare face's. Of the atoms in its outer 1 Å, 7 of 18 C have risen by 0.10 to 0.21 Å and 6 of 18 C have sunk by 0.11 to 0.28 Å. The rest have kept their heights within 0.1 Å.", "The ceramic itself would cleave for less than the work of adhesion, at 0.43 J/m².", "The film lies on a thinner slab than the surface energy is for, and wasn't tried on a thicker one.", "PET-MAD has no long-range dispersion, and widens the gaps between this crystal's layers. The lowest is held 6% too wide. DFT may have stopped before the upper ones closed, so a rise of the whole top layer isn't the film's doing, and the work to part may be a little low.", "By PET-MAD's energies of known phases, these two would react, by 0.15 eV an atom. This is their contact before any new phase has grown."]}, "run_times": ["search of a film's placings with PET-MAD (100 atoms): 81 s on 16 vCPUs (AMD EPYC).", "r²SCAN+rVV10 relaxation of a slab, 5 runs (28 to 100 atoms): 45 to 1,207 s each on 16 vCPUs (AMD EPYC, Intel Xeon)."]}